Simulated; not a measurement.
{"formula": "UVSe3", "space_group": "Pnma", "property": "band gap", "method": {"name": "HSE06, without phonons or spin–orbit coupling", "program": "dft", "known_error": "We have no test on such magnets, and in our tests on four magnetic dioxides of actinides HSE06 missed the measured gap by 0.3 eV on average."}, "notes": ["The least direct gap is taken within one spin.", "HSE06's band edges were sought on its k-mesh, at points where the ground state's bands lie at or near their edges, and where its own levels pointed to a narrower gap. So a place that symmetry doesn't fix is usually taken from those bands, and is only rough.", "HSE06 can open a false gap in a magnetic chalcogenide, pnictide or intermetallic compound of V, Cr, Fe, Co or Ni that is really a metal, or make a real gap far too wide: in one of our tests three times the measured one.", "Spin–orbit coupling, which is left out, splits a partly filled f shell, and may change this gap markedly.", "Coordinates of k are in the reciprocal axes of the conventional cell.", "The remaining notes are on the crystal's structure and ground state.", "A partly filled 5f shell has several states in r²SCAN, and a calculation can end in one that is up to 0.1 eV per atom above the lowest, with another gap and another ranking of the magnetic orders.", "The ground state's moments on uranium are the spins alone, without the orbital moments that spin–orbit coupling brings. The real moments on uranium, and their order, may be quite different, or they may vanish.", "r²SCAN puts the filled 5f levels of uranium too high and the empty ones too low, so the real gap may be much wider than r²SCAN's.", "r²SCAN can choose the wrong magnetic order, or give one to a crystal that really has none."], "caution": "The crystal's structure or ground state is in some doubt; see the notes after the results.", "values": {"band_gap_eV": 1.17, "gap_type": "indirect, but nearly direct", "valence_top_at": "near k = (0.14, 0.28, 0)", "conduction_bottom_at": "Γ", "least_direct_gap_eV": 1.19, "least_direct_gap_at": "near k = (0.1, 0.27, 0)", "band_gap_with_spin_orbit_eV": null}, "structure": {"cell": {"a": 7.319, "b": 9.52, "c": 6.495}, "sites": [["U", "4c", 0.1188, 0.25, 0.4462], ["V", "4a", 0, 0, 0], ["Se", "4c", 0.4622, 0.25, 0.6447], ["Se", "8d", 0.1805, 0.5622, 0.6642]], "relaxed_in": "r²SCAN", "starting_structure": "a calculated one from the Materials Project"}, "ground_state": {"method": "r²SCAN", "program": "dft", "energy_above_hull_meV_per_atom": 0, "band_gap_eV": 0.2, "band_gap_with_spin_orbit_eV": 0.18, "magnetic_order": "ferromagnetic"}, "notes_on_the_results": {"notes": ["At their nearest, the two edges' k-points lie 0.22 Å⁻¹ apart.", "Both edges belong to the majority spin.", "HSE06 with spin–orbit coupling isn't set up here for magnets. The change that the coupling makes in r²SCAN would leave a gap of 1.15 eV, but what it does to this partly filled shell there needn't hold in HSE06.", "The remaining notes are on the crystal's structure and ground state.", "The ground state's band edges weren't searched for again with spin–orbit coupling, so its gap with that may be too wide."]}, "run_times": {"this_property": ["HSE06 single point with band energies, 2 runs (20 atoms, 24 k-points, bands at 7 k-points, spin-polarised): 11 min each on 32 vCPUs (AMD EPYC).", "PBEsol+U single point, 2 runs (20 atoms, 8 k-points, spin-polarised): 33 to 39 s each on 4 vCPUs (AMD EPYC).", "PBEsol+U search for the lowest filling of the orbitals (20 atoms, 8 k-points, spin-polarised, light settings): 3.9 min on 4 vCPUs (AMD EPYC).", "Together these used 12 vCPU-hours."]}}